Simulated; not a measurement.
{"material": "amorphous Ta₀.₉Hf₀.₁O₂.₄₅ on Si₃Ge", "family": "amorphous insulators on silicon, germanium and other cubic channels", "design": {"channel": "Si3Ge", "host": "Ta", "guest": "Hf", "share": 0.1, "nitrogen": 0}, "what": "one cell of amorphous Ta₀.₉Hf₀.₁O₂.₄₅", "formula": "Hf3Ta26O71", "method": "Quenched from the melt with the learned potential PET-MAD, which also gave the vibrations, and relaxed with its cell in r²SCAN (our DFT code). The gap with vibrations is from one snapshot, so its difference from the gap at rest is noisy. A gap is at Γ. It passes over one filled level for every 20 anions, and up to as many empty ones that are spread over fewer than ten atoms. The optical permittivity is from r²SCAN in VASP.", "check_against_measurements": {"summary": "This method failed its check, against internal photoemission from one group on 12 channels and photoemission from seven groups on silicon. Between channels, a change in the insulator's conduction edge over the channel's valence edge was 0.68 eV off (root mean square), where 0.5 was allowed and predicting no change gives 0.70. A change of insulator was 0.69 eV off for electrons, against 0.64, and 0.87 for holes, against 0.92. Without silica, both were about twice as far off as predicting no change. Against internal photoemission, the conduction edges of insulators other than silica lay 0.5 eV too low on silicon, on average, and 0.5 eV too high on germanium. Barriers for holes were 0.7 eV too high on average, and Al₂O₃'s and HfO₂'s on silicon 0.9 to 2.3 eV too high. Nine of the alloy channels weren't compared, SiGe among them. The channel's gap, which the barrier for electrons subtracts, is unchecked, as are the density, the permittivity and the bonds.", "properties": {}}, "caveats": ["By our own rule, a cell is partly crystallised if its cations' strongest Bragg peak is over half a perfect crystal's. Glassy ones have 0.15 to 0.4 of it, and some lie between.", "The hybrid's gaps of these glasses can miss those of real films by about 2 eV either way. Silica's is 9.9 eV against a measured 8.9 (Afanas'ev and Stesmans, 2000)."], "quench_ps": 13.8, "partly_crystallised": false, "density_g_cm3": 7.237, "optical_permittivity_zz": 4.008, "gap_ev": {"r2scan": 4.056, "hse06": 5.146, "dielectric_dependent_pbe0": 5.91, "dielectric_dependent_pbe0_with_vibrations": 5.318}, "cations": {"Hf": {"anions_around": 6.0, "median_bond_angstrom": 2.066}, "Ta": {"anions_around": 5.692, "median_bond_angstrom": 1.955}}, "largest_force_left_ev_angstrom": 0.039, "structure_from_learned_potential": {"lattice_angstrom": [[11.393, 0.0, 0.0], [0.0, 11.393, 0.0], [0.0, 0.0, 11.393]], "sites_fractional": [["O", 0.5627, 0.1373, 0.6544], ["Ta", 0.7707, 0.4069, 0.5721], ["O", 0.4809, 0.6005, 0.7301], ["O", 0.6328, 0.1083, 0.1775], ["Ta", 0.3418, 0.8943, 0.4831], ["O", 0.6569, 0.8137, 0.0448], ["O", 0.899, 0.3469, 0.4605], ["Ta", 0.4805, 0.3102, 0.4176], ["O", 0.8036, 0.0232, 0.6147], ["O", 0.988, 0.2069, 0.7231], ["Ta", 0.9921, 0.2628, 0.8759], ["O", 0.8471, 0.7728, 0.6798], ["O", 0.0572, 0.6263, 0.5041], ["O", 0.0458, 0.695, 0.7081], ["O", 0.2049, 0.114, 0.6563], ["Ta", 0.8707, 0.891, 0.2119], ["Ta", 0.6956, 0.4123, 0.1438], ["Ta", 0.2593, 0.1156, 0.015], ["O", 0.9734, 0.8325, 0.0951], ["Ta", 0.7365, 0.8762, 0.5833], ["O", 0.3568, 0.515, 0.9057], ["O", 0.4885, 0.6626, 0.0151], ["O", 0.3911, 0.2545, 0.5389], ["Hf", 0.3833, 0.1418, 0.6814], ["O", 0.39, 0.2192, 0.039], ["O", 0.8428, 0.7234, 0.2479], ["O", 0.0343, 0.1828, 0.2776], ["O", 0.6388, 0.8611, 0.7122], ["O", 0.6545, 0.455, 0.8441], ["O", 0.2518, 0.5263, 0.6578], ["O", 0.125, 0.1825, 0.9504], ["O", 0.0185, 0.9365, 0.7029], ["Ta", 0.6817, 0.1425, 0.5443], ["O", 0.7246, 0.5154, 0.2752], ["O", 0.1642, 0.8971, 0.2194], ["O", 0.6255, 0.7044, 0.4999], ["O", 0.1471, 0.6599, 0.1129], ["O", 0.8263, 0.8829, 0.8749], ["O", 0.8585, 0.5179, 0.6858], ["O", 0.8795, 0.1724, 0.9485], ["Ta", 0.1378, 0.8182, 0.0756], ["Ta", 0.6602, 0.8647, 0.8871], ["Hf", 0.1962, 0.6922, 0.6056], ["O", 0.7727, 0.2579, 0.6429], ["O", 0.69, 0.2823, 0.0307], ["O", 0.211, 0.112, 0.1699], ["O", 0.6526, 0.0307, 0.9302], ["O", 0.6507, 0.3129, 0.4762], ["Ta", 0.7309, 0.1233, 0.0414], ["Ta", 0.5401, 0.5643, 0.8816], ["O", 0.7118, 0.9068, 0.2802], ["O", 0.2639, 0.8067, 0.7292], ["O", 0.8429, 0.031, 0.1251], ["O", 0.126, 0.3872, 0.8461], ["O", 0.7915, 0.1314, 0.3962], ["O", 0.6704, 0.6727, 0.864], ["O", 0.5365, 0.4466, 0.0553], ["Ta", 0.5218, 0.7738, 0.1482], ["Ta", 0.1283, 0.0386, 0.3089], ["O", 0.463, 0.8951, 0.3732], ["O", 0.3542, 0.2979, 0.7697], ["O", 0.089, 0.8599, 0.9099], ["Hf", 0.3113, 0.6113, 0.0677], ["O", 0.5679, 0.3501, 0.2466], ["O", 0.4661, 0.4802, 0.4562], ["O", 0.2636, 0.0254, 0.4006], ["O", 0.596, 0.6992, 0.2704], ["Ta", 0.0523, 0.0792, 0.6324], ["O", 0.9133, 0.6629, 0.8896], ["O", 0.1894, 0.8285, 0.4956], ["O", 0.6428, 0.9708, 0.4804], ["O", 0.3714, 0.2863, 0.2931], ["O", 0.4955, 0.9349, 0.1679], ["O", 0.9028, 0.4021, 0.8895], ["Ta", 0.9171, 0.6503, 0.579], ["O", 0.8189, 0.5547, 0.4712], ["O", 0.3312, 0.0569, 0.8494], ["Ta", 0.8082, 0.5382, 0.8784], ["O", 0.8354, 0.7719, 0.472], ["Ta", 0.2692, 0.4325, 0.7898], ["O", 0.2604, 0.948, 0.02], ["O", 0.3048, 0.4476, 0.1361], ["O", 0.38, 0.716, 0.5357], ["O", 0.4806, 0.8574, 0.8744], ["O", 0.5485, 0.1437, 0.4021], ["Ta", 0.7389, 0.6605, 0.3538], ["Ta", 0.4268, 0.3437, 0.1428], ["Ta", 0.5808, 0.0035, 0.3041], ["Ta", 0.5093, 0.6033, 0.5609], ["O", 0.7675, 0.524, 0.0399], ["Ta", 0.3222, 0.8798, 0.8605], ["O", 0.9764, 0.9478, 0.316], ["O", 0.6363, 0.4937, 0.6066], ["O", 0.0475, 0.0827, 0.4727], ["O", 0.3929, 0.9763, 0.6111], ["O", 0.8221, 0.3128, 0.209], ["Ta", 0.9662, 0.8109, 0.814], ["O", 0.2736, 0.7494, 0.9592], ["Ta", 0.8935, 0.2408, 0.3376], ["O", 0.3699, 0.7174, 0.1899]]}, "structure_after_r2scan": {"lattice_angstrom": [[11.33, -0.281, 0.218], [-0.281, 11.355, -0.085], [0.218, -0.085, 11.385]], "sites_fractional": [["O", 0.559, 0.1382, 0.6538], ["Ta", 0.7632, 0.412, 0.5708], ["O", 0.4618, 0.5698, 0.7479], ["O", 0.6496, 0.1167, 0.1806], ["Ta", 0.3456, 0.8903, 0.4653], ["O", 0.6458, 0.8231, 0.0551], ["O", 0.8962, 0.355, 0.4545], ["Ta", 0.4778, 0.3034, 0.4163], ["O", 0.8174, 0.035, 0.6071], ["O", 0.991, 0.2228, 0.7139], ["Ta", 0.0074, 0.2722, 0.867], ["O", 0.8558, 0.7878, 0.6775], ["O", 0.0548, 0.6204, 0.5026], ["O", 0.0435, 0.7038, 0.7028], ["O", 0.1991, 0.122, 0.6587], ["Ta", 0.8652, 0.8904, 0.1967], ["Ta", 0.7036, 0.4104, 0.1434], ["Ta", 0.2561, 0.1138, 0.006], ["O", 0.9694, 0.8275, 0.0783], ["Ta", 0.7437, 0.884, 0.5832], ["O", 0.3552, 0.5065, 0.9317], ["O", 0.4838, 0.6637, 0.0388], ["O", 0.3834, 0.2482, 0.5375], ["Hf", 0.3777, 0.1397, 0.6805], ["O", 0.382, 0.2267, 0.035], ["O", 0.8368, 0.7247, 0.2461], ["O", 0.0391, 0.1884, 0.2966], ["O", 0.6472, 0.8676, 0.7158], ["O", 0.6548, 0.4585, 0.8494], ["O", 0.2548, 0.5218, 0.6515], ["O", 0.1283, 0.1776, 0.9362], ["O", 0.0202, 0.9498, 0.7165], ["Ta", 0.682, 0.1455, 0.5441], ["O", 0.7284, 0.5088, 0.2811], ["O", 0.1539, 0.8913, 0.2174], ["O", 0.6203, 0.6932, 0.5068], ["O", 0.1353, 0.6545, 0.1182], ["O", 0.8246, 0.8815, 0.8816], ["O", 0.8528, 0.5255, 0.687], ["O", 0.8872, 0.1822, 0.9437], ["Ta", 0.1348, 0.8115, 0.0729], ["Ta", 0.6547, 0.8616, 0.8945], ["Hf", 0.1979, 0.6831, 0.6021], ["O", 0.7717, 0.263, 0.6412], ["O", 0.6908, 0.2837, 0.0256], ["O", 0.1969, 0.1132, 0.1613], ["O", 0.6537, 0.0337, 0.9285], ["O", 0.6483, 0.3132, 0.476], ["Ta", 0.74, 0.128, 0.0318], ["Ta", 0.5365, 0.5601, 0.9044], ["O", 0.7083, 0.9052, 0.2744], ["O", 0.2701, 0.7938, 0.7286], ["O", 0.8438, 0.0272, 0.1089], ["O", 0.1453, 0.3923, 0.8476], ["O", 0.7858, 0.1383, 0.3869], ["O", 0.6573, 0.6791, 0.8705], ["O", 0.5424, 0.4487, 0.0571], ["Ta", 0.5131, 0.7836, 0.1748], ["Ta", 0.1288, 0.0364, 0.3048], ["O", 0.4787, 0.8707, 0.3603], ["O", 0.365, 0.3035, 0.7658], ["O", 0.1057, 0.8556, 0.9007], ["Hf", 0.3034, 0.6108, 0.0849], ["O", 0.5667, 0.3484, 0.244], ["O", 0.4646, 0.4724, 0.4599], ["O", 0.275, 0.013, 0.3778], ["O", 0.5918, 0.6853, 0.2728], ["Ta", 0.0459, 0.083, 0.6303], ["O", 0.9101, 0.666, 0.8867], ["O", 0.1965, 0.8162, 0.489], ["O", 0.6455, 0.9727, 0.4857], ["O", 0.3697, 0.2728, 0.2937], ["O", 0.494, 0.9517, 0.1717], ["O", 0.9153, 0.4089, 0.8846], ["Ta", 0.9161, 0.6579, 0.578], ["O", 0.8129, 0.5581, 0.4753], ["O", 0.3291, 0.0508, 0.8437], ["Ta", 0.8122, 0.5301, 0.8755], ["O", 0.8325, 0.774, 0.4714], ["Ta", 0.2929, 0.4426, 0.7873], ["O", 0.2628, 0.9463, 0.0232], ["O", 0.3125, 0.455, 0.1656], ["O", 0.3825, 0.7073, 0.5369], ["O", 0.4775, 0.8551, 0.8756], ["O", 0.5442, 0.1396, 0.4072], ["Ta", 0.732, 0.6575, 0.3559], ["Ta", 0.4244, 0.3456, 0.1472], ["Ta", 0.5892, 0.0123, 0.3], ["Ta", 0.4995, 0.5926, 0.5718], ["O", 0.7728, 0.5269, 0.0405], ["Ta", 0.3175, 0.8716, 0.8619], ["O", 0.9654, 0.9569, 0.3009], ["O", 0.6277, 0.4894, 0.6153], ["O", 0.0623, 0.0576, 0.4718], ["O", 0.385, 0.9791, 0.5938], ["O", 0.8337, 0.3169, 0.1946], ["Ta", 0.966, 0.8153, 0.8189], ["O", 0.2736, 0.7406, 0.9653], ["Ta", 0.8943, 0.2506, 0.3301], ["O", 0.354, 0.7304, 0.2037]]}, "run_times": ["r²SCAN and HSE06 on the channel's crystal in our DFT code (8 atoms): 120 s on 16 vCPUs (Intel Xeon).", "melt, quench and vibrations of the glass with PET-MAD, 6 runs (100 atoms): 1,590 to 1,985 s each on 4 vCPUs (AMD EPYC).", "r²SCAN relaxation of the glass in our DFT code, 6 runs (100 atoms): 165 to 435 s each on 16 vCPUs (AMD EPYC, Intel Xeon).", "levels of the glass in our DFT code, once with HSE06 and twice with dielectric-dependent PBE0, 6 runs (100 atoms): 236 to 501 s each on 16 vCPUs (AMD EPYC).", "melt and quench of the insulator on the channel with PET-MAD, 10 runs (211 atoms): 512 to 1,858 s each on 16 vCPUs (AMD EPYC, Intel Xeon).", "r²SCAN relaxation of the stack in our DFT code, 10 runs (211 atoms): 133 to 450 s each on 16 vCPUs (AMD EPYC, Intel Xeon)."]}